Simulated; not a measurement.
{"formula": "Yb4Mg3H14", "space_group": "P-62m", "property": "elastic stiffness", "method": {"name": "r²SCAN, from the stresses under small strains with the atoms relaxed, at 0 K", "program": "dft", "known_error": "In our tests of r²SCAN on semiconductors and insulators without moments, the bulk modulus was typically 6% from the measured one (167 crystals), and the shear modulus 4%, mostly too high (57)."}, "notes": ["The values leave out spin–orbit coupling.", "The remaining notes are on the crystal's structure and ground state.", "r²SCAN binds trivalent Yb too weakly, by about 0.6 eV for each Yb atom beyond its usual error, and divalent YbCl₂ by 0.4, in our tests against measurement.", "r²SCAN puts ytterbium's filled 4f states too high, so the real gap may be much wider than r²SCAN's.", "With spin–orbit coupling a gap in r²SCAN is usually too narrow, so it needn't be nearer the real one than the gap without."], "caution": "Some of these results are doubtful; see the notes after them.", "structure": {"cell": {"a": 6.115, "c": 6.712}, "sites": [["Yb", "2c", "1/3", "2/3", 0], ["Yb", "2e", 0, 0, 0.2339], ["Mg", "3g", 0.4383, 0, 0.5], ["H", "2d", "1/3", "2/3", 0.5], ["H", "3f", 0.7367, 0, 0], ["H", "3g", 0.7739, 0, 0.5], ["H", "6i", 0.382, 0, 0.2163]], "relaxed_in": "r²SCAN", "starting_structure": "a calculated one from the Materials Project"}, "values": {"bulk_modulus_GPa": null, "shear_modulus_GPa": null, "young_modulus_GPa": null, "poisson_ratio": null, "elastically_stable": null, "elastic_constants_GPa": null, "density_g_per_cm3": 5.95}, "ground_state": {"method": "r²SCAN", "program": "dft", "energy_above_hull_meV_per_atom": 14, "magnetic_order": "none"}, "notes_on_the_results": {"notes": ["A strain of about 1% moves atoms by up to 0.37 Å, too far for the stresses to be taken as linear in it, so there are no reliable elastic constants. The crystal is very soft along that motion, or unstable. Atoms of the site H1, counting that element's sites in the structure's order, move furthest, one of them roughly along c, under the strain ε₁ = −0.2%, ε₂ = −0.8%, ε₄ = −0.7%, ε₅ = +1.3%, ε₆ = −0.9% (x along a and y in the plane of a and b).", "A linear fit to the stresses all the same gives, in GPa, C₁₁ = 107, C₁₂ = 27.4, C₁₃ = 30.3, C₃₃ = 94.9, C₄₄ = 42.5 (atoms relaxed under strains of about 1%, x along a and y in the plane of a and b). Hill's mean of those gives a bulk modulus of 53.9 GPa and a shear modulus of 39.6 GPa. These numbers may be far off, and don't count as results."]}, "run_times": {"this_property": ["r²SCAN relaxation in a fixed cell for the elastic constants, 4 runs (21 atoms, 294 k-points): from 15 s (4 steps) to 62 s (7 steps) on 16 vCPUs (AMD EPYC), summing to 2.5 min."]}}